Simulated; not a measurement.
{"formula": "C6H10N4", "space_group": "P2_1/c", "property": "orbital make-up of the electronic states", "method": {"name": "r²SCAN+rVV10, with Löwdin's projections of the states", "program": "our DFT code", "known_error": "In our tests on 61 crystals, our DFT code and VASP agreed within 0.05 eV on a centre and 1 point on a share nine times in ten, but another choice of orbitals often changes a share by 10 to 60% of itself, and typically moves a centre by 0.1 eV, or by 0.3 for an early metal's d and 0.7 for a metal's p."}, "notes": ["Our DFT code projects the states on free atoms' orbitals, made orthogonal by Löwdin's method, and our own script averages over energy, so counts and shares are approximate.", "A shell's centre is the mean energy of the middle 80% of its filled states, over all its element's atoms, and its marks are the means around their 10% and 90% points. Its count includes its share of the bonds, so a formally empty shell has one too.", "Energies are from the valence-band top, and states are counted down to −12 eV. A shell may have gaps between its marks, so its centre is a mean and needn't be a level. Weight in a distant band can pull a mark far out, and the centre too.", "The shares of the highest filled and the lowest empty state are means over any states that are degenerate with them. Those within 0.3 eV can differ, since a flatter band nearby can outweigh that state.", "The rest of the states lies in shells that aren't named, such as most elements' outer s, or in no orbital, as between the atoms.", "The remaining notes are on the crystal's structure and ground state.", "In a crystal of molecules, the gap in r²SCAN+rVV10 was typically 35 to 45% narrower than by G₀W₀ in our tests."], "caution": "Some of these results are doubtful; see the notes after them.", "values": {"filled_shells": {"C 2p": {"electrons_per_atom": 2.6, "centre_eV": -5.78, "lower_mark_eV": -10.2, "upper_mark_eV": -1.2}, "H 1s": {"electrons_per_atom": 0.5, "centre_eV": -7.76, "lower_mark_eV": -10.3, "upper_mark_eV": -4.9}, "N 2p": {"electrons_per_atom": 4.0, "centre_eV": -6.29, "lower_mark_eV": -9.9, "upper_mark_eV": -1.8}}, "shares_within_0.3_eV_of_the_valence_band_top_percent": {"C 2p": 51, "N 2p": 41, "H 1s": 2, "the rest": 5}, "shares_within_0.3_eV_of_the_conduction_band_bottom_percent": {"C 2p": 83, "N 2p": 4, "H 1s": 2, "the rest": 11}, "shares_of_the_highest_filled_state_percent": {"C 2p": 50, "N 2p": 45, "H 1s": 1, "the rest": 4}, "shares_of_the_lowest_empty_state_percent": {"C 2p": 84, "N 2p": 3, "H 1s": 2, "the rest": 12}}, "structure": {"cell": {"a": 7.693, "b": 5.4, "c": 7.355, "beta": 101.14}, "sites": [["C", "4e", 0.0021, 0.2166, 0.0988], ["C", "4e", 0.1599, 0.6192, 0.4891], ["C", "4e", 0.1621, 0.1013, 0.0901], ["H", "4e", 0.0039, 0.1126, 0.6767], ["H", "4e", 0.3046, 0.5998, 0.908], ["H", "4e", 0.3123, 0.1299, 0.7349], ["H", "4e", 0.408, 0.7479, 0.5926], ["H", "4e", 0.4259, 0.1809, 0.1218], ["N", "4e", 0.3218, 0.7307, 0.4697], ["N", "4e", 0.3239, 0.1934, 0.1915]], "relaxed_in": "r²SCAN+rVV10", "starting_structure": "a measured one from the Crystallography Open Database"}, "ground_state": {"method": "r²SCAN+rVV10", "program": "our DFT code", "energy_above_hull_meV_per_atom": 104, "magnetic_order": "none"}, "notes_on_the_results": {"notes": ["What a shell has below the lowest energy that is counted, as in the 2s bands of N, O and F, is left out, so its count can be short. That limit may run through a band here, so the marks and centres of C 2p and H 1s may depend on it."]}, "run_times": {"this_property": ["Our DFT code, r²SCAN+rVV10 single point with density of states (40 atoms, 80 k-points, 704-point k-mesh for the density of states): 22 s on 16 vCPUs (AMD EPYC)."]}}